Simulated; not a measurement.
{"material": "amorphous SiO₂/largely crystalline HfO₂ with an oxide layer of 50% Al and 50% Po", "family": "dipole layers between amorphous silica and largely crystalline hafnia", "design": {"dopant": "Al", "codopant": "Po", "share": 50}, "added_cations_1e14_per_cm2": {"Al": 3.63, "Po": 3.63}, "method": "Learned potentials made this structure. NEP89 quenched the two films, and PET-MAD relaxed them, and then, with every mass set to 25 u, melted the middle of the stack at 5000 K, held it at 3200 K for 4.5 ps, cooled it to 1400 K in 9 ps and then to 100 K, and relaxed it. r²SCAN at 500 eV (PAW, Γ point, dipole correction) then relaxed it for up to 12 steps, towards 0.12 eV/Å. Atoms tagged 0 stayed where the potentials put them, and those tagged 2 moved as one body. The undoped stacks' and crystalline oxides' values were calculated beforehand in the DFT code, with the same PAW files. A threshold shift is the vacuum step of a blank, which is the same stack with a layer of HfO₂, less this stack's.", "check_against_measurements": "This method missed its check: for six elements, differences between mean shifts were 0.32 V off, where 0.25 was allowed and predicting no change gives 0.44. That supports a large change's direction, and not its size. The other quantities are unchecked. Measured with Al alone, in other stacks: +40 mV for each 10¹⁴/cm² (Suarez-Segovia et al., IEEE Electron Device Letters), and +0.12 V for 0.56 nm of its oxide (Zheng et al., IEEE Transactions on Electron Devices, 2022). No measured shift was compared for Po.", "limits": "There is no silicon channel, gate metal or fixed charge, and the layer was put at the interface by hand. The potentials have no explicit long-range electrostatics. PET-MAD's energies favour large dipoles more than r²SCAN's do, so it probably exaggerates differences between layers. The slab's free faces can set its gap. The melt's height is fixed by an assumed volume for each oxide, which the added thickness mostly repeats.", "note": "This is one small glass. Its step scatters from glass to glass by 0.6 to 1.2 V, depending on the layer, so only the mean of many is a prediction. A state's shares are as the DFT code divides it among the atoms, and another division would give other shares.", "zero_of_the_shifts": "The blank only adds HfO₂ to HfO₂, which should shift nothing, yet its vacuum step lies 0.26 ± 0.05 V from that of the stack with no layer, for an unknown cause. So the zero of these shifts is unsure by about that much, and those from the blank were mostly more negative than the measured ones.", "threshold_shift_of_all_cells_V": {"mean": -0.625, "standard_error": 0.078, "cells": 123, "mean_from_the_stack_with_no_layer": -0.358}, "left_out_of_the_mean_because": "the gap was under 0.2 eV", "r2SCAN": {"vacuum_step_hafnia_less_silica_eV": -3.129, "slab_gap_eV": 0.042, "highest_filled_state_shares": {"O": 0.93, "Si": 0.06, "Hf": 0.0, "Po": 0.01, "Al": 0.0}, "lowest_empty_state_shares": {"O": 0.44, "Si": 0.0, "Hf": 0.06, "Po": 0.49, "Al": 0.0}, "threshold_shift_V": 2.027, "largest_force_left_eV_per_angstrom": 0.077, "dopants": {"Al": {"effective_coordination_number": 3.94, "oxygen_bond_angstrom": 1.762, "share_of_its_oxygens_on_Si": 0.36, "share_of_its_oxygens_on_Hf": 0.43}, "Po": {"effective_coordination_number": 3.09, "oxygen_bond_angstrom": 2.039, "share_of_its_oxygens_on_Si": 0.25, "share_of_its_oxygens_on_Hf": 0.58}}, "Si_O_Si_bridges": 43, "oxygens_on_one_Si": 10, "O_O_bonds": 0}, "structure_from_the_learned_potentials": {"cell_angstrom": [10.5, 10.5, 29.0], "elements": "O Si O Si O O Si Si O Si O Si O O O O Si O O O O Si Si O O O Si O O O O O Si O O O O Si O O O O Si O O Si Si Si O O O Si O O Si O O O O O O Si Si O O O O O Si Si Si Si O O O O O Hf O Hf O Hf O O O O Hf O O O Hf O O O Hf Hf O O O O O Hf O O O Hf O O O O O Hf Hf Hf Hf Hf Hf O O Hf O O O O Hf Hf O Hf O O Hf O Hf O O O O Hf Hf Hf O O O O O Po O O Al O O O Al O O O O O Al O Po Po O Al O Po", "tags": "1100011110000011101010000110011010101000100101000000110010011111111111001212111211112212122112111112212212221221121221222122121222221111221212111111111111111111111111", "positions_angstrom": [[2.703, 9.286, 15.932], [6.742, 2.294, 11.3], [5.775, 4.204, 5.619], [0.482, 7.724, 6.262], [7.397, 4.171, 7.629], [2.702, 3.988, 10.181], [5.644, 10.062, 11.143], [1.666, 7.711, 12.094], [6.373, 3.67, 12.116], [7.151, 4.893, 6.182], [1.87, 5.605, 8.498], [2.647, 4.184, 8.508], [4.549, 8.046, 6.52], [10.038, 4.964, 7.494], [6.849, 2.565, 9.709], [7.709, 5.16, 9.926], [6.584, 6.321, 9.735], [0.224, 9.252, 5.718], [7.518, 7.654, 9.81], [6.677, 8.81, 7.633], [5.672, 1.135, 11.667], [1.114, 0.074, 6.17], [10.056, 5.0, 5.862], [2.691, 8.866, 8.423], [0.391, 0.531, 7.539], [8.865, 5.313, 12.268], [2.558, 4.609, 11.697], [0.072, 7.45, 7.838], [1.223, 1.496, 5.389], [10.204, 5.966, 10.008], [7.966, 7.97, 13.335], [8.544, 4.627, 5.358], [2.78, 9.664, 9.85], [0.797, 4.043, 5.382], [9.737, 3.515, 10.596], [3.434, 2.932, 5.674], [6.894, 10.088, 10.065], [5.918, 7.465, 7.151], [4.088, 4.281, 7.772], [10.306, 6.548, 5.38], [2.52, 1.763, 14.053], [8.363, 1.619, 7.724], [0.286, 5.98, 8.518], [5.906, 6.089, 13.35], [2.669, 10.062, 6.224], [5.487, 5.05, 12.211], [9.507, 0.617, 8.346], [7.537, 9.067, 8.979], [5.611, 6.534, 8.444], [2.092, 7.518, 6.21], [8.942, 9.605, 8.451], [4.738, 3.371, 6.576], [8.212, 1.845, 11.875], [9.806, 1.052, 9.876], [7.131, 2.637, 8.113], [1.788, 3.089, 7.636], [6.533, 6.239, 17.547], [5.706, 2.26, 7.346], [6.842, 6.506, 6.214], [5.483, 5.936, 10.854], [1.996, 8.634, 10.862], [1.15, 2.423, 13.443], [1.544, 8.912, 14.839], [0.472, 10.093, 14.87], [3.989, 4.457, 12.468], [2.217, 0.637, 9.879], [0.302, 1.655, 12.282], [4.358, 9.674, 10.27], [9.685, 1.99, 11.155], [9.111, 4.997, 10.701], [1.808, 2.898, 5.998], [3.081, 8.616, 6.858], [1.984, 0.078, 19.907], [2.053, 9.005, 23.638], [0.431, 3.085, 17.882], [5.554, 9.003, 23.634], [6.562, 9.113, 17.354], [0.35, 6.941, 19.553], [4.908, 0.71, 15.338], [3.804, 2.605, 23.2], [2.23, 2.553, 19.524], [3.912, 1.4, 19.473], [9.124, 0.057, 20.003], [5.276, 2.847, 19.253], [3.806, 4.075, 21.809], [7.306, 4.074, 21.818], [5.57, 4.281, 17.647], [2.062, 6.562, 23.582], [5.87, 8.003, 19.712], [0.303, 4.078, 21.821], [7.303, 2.601, 23.204], [9.218, 2.724, 19.652], [5.64, 0.236, 20.071], [9.053, 6.561, 23.589], [4.114, 7.033, 19.522], [0.311, 1.438, 19.374], [6.344, 2.969, 16.214], [8.881, 1.256, 16.216], [1.732, 5.345, 19.79], [2.057, 3.754, 23.63], [7.308, 1.348, 21.618], [7.304, 9.62, 19.21], [3.812, 6.603, 21.624], [0.296, 1.352, 21.623], [7.348, 4.113, 18.686], [5.556, 5.192, 22.106], [0.301, 9.323, 21.824], [7.306, 6.601, 21.627], [3.801, 5.522, 18.038], [3.802, 9.323, 21.817], [9.052, 3.752, 23.638], [9.338, 4.234, 18.202], [2.154, 4.087, 18.184], [3.805, 7.854, 23.211], [2.125, 9.404, 18.19], [0.303, 7.856, 23.218], [9.054, 5.193, 22.114], [0.79, 0.52, 17.556], [5.555, 1.309, 23.57], [7.304, 7.853, 23.214], [3.802, 1.348, 21.618], [8.801, 4.259, 16.26], [7.306, 9.32, 21.82], [5.555, 6.559, 23.584], [4.762, 9.587, 16.42], [0.302, 2.605, 23.208], [7.342, 0.932, 18.321], [5.555, 10.437, 22.101], [0.306, 6.604, 21.632], [9.052, 9.004, 23.642], [2.052, 10.44, 22.107], [5.551, 3.751, 23.631], [7.259, 6.398, 19.506], [2.012, 4.826, 16.224], [9.154, 5.505, 19.959], [8.537, 7.931, 19.225], [2.052, 1.313, 23.575], [9.052, 10.441, 22.108], [7.218, 2.204, 19.68], [2.057, 5.194, 22.108], [3.742, 2.905, 17.194], [9.05, 1.31, 23.581], [1.52, 3.854, 12.725], [5.45, 5.462, 20.0], [0.81, 7.517, 15.385], [3.377, 6.274, 15.982], [2.204, 7.923, 19.694], [5.729, 8.07, 15.214], [6.96, 7.604, 16.481], [10.458, 5.915, 17.79], [0.05, 7.71, 12.365], [3.847, 0.124, 17.952], [6.221, 7.816, 13.464], [4.873, 4.957, 15.735], [8.623, 7.435, 16.062], [5.703, 9.055, 12.39], [2.182, 6.191, 11.825], [0.394, 8.361, 17.984], [10.194, 7.35, 16.738], [3.827, 8.051, 17.706], [9.404, 6.696, 13.689], [8.172, 2.754, 15.123], [0.18, 2.419, 14.786], [0.103, 0.944, 15.913], [2.284, 8.382, 13.481], [4.198, 2.578, 15.12]]}, "structure_after_r2SCAN": {"cell_angstrom": [10.5, 10.5, 29.0], "elements": "O Si O Si O O Si Si O Si O Si O O O O Si O O O O Si Si O O O Si O O O O O Si O O O O Si O O O O Si O O Si Si Si O O O Si O O Si O O O O O O Si Si O O O O O Si Si Si Si O O O O O Hf O Hf O Hf O O O O Hf O O O Hf O O O Hf Hf O O O O O Hf O O O Hf O O O O O Hf Hf Hf Hf Hf Hf O O Hf O O O O Hf Hf O Hf O O Hf O Hf O O O O Hf Hf Hf O O O O O Po O O Al O O O Al O O O O O Al O Po Po O Al O Po", "tags": "1100011110000011101010000110011010101000100101000000110010011111111111001212111211112212122112111112212212221221121221222122121222221111221212111111111111111111111111", "positions_angstrom": [[2.918, 9.37, 15.684], [6.782, 2.296, 11.288], [5.775, 4.204, 5.619], [0.482, 7.724, 6.262], [7.397, 4.171, 7.629], [2.784, 4.004, 10.166], [5.649, 10.097, 11.083], [1.775, 7.816, 11.912], [6.369, 3.641, 12.15], [7.151, 4.893, 6.182], [1.87, 5.605, 8.498], [2.647, 4.184, 8.508], [4.549, 8.046, 6.52], [10.038, 4.964, 7.494], [6.868, 2.591, 9.713], [7.718, 5.174, 9.947], [6.588, 6.318, 9.713], [0.224, 9.252, 5.718], [7.494, 7.665, 9.836], [6.677, 8.81, 7.633], [5.712, 1.149, 11.673], [1.114, 0.074, 6.17], [10.056, 5.0, 5.862], [2.691, 8.866, 8.423], [0.391, 0.531, 7.539], [8.973, 5.202, 12.266], [2.628, 4.718, 11.613], [0.072, 7.45, 7.838], [1.223, 1.496, 5.389], [10.215, 5.982, 10.016], [8.148, 7.937, 13.174], [8.544, 4.627, 5.358], [2.793, 9.84, 9.742], [0.797, 4.043, 5.382], [9.752, 3.504, 10.457], [3.434, 2.932, 5.674], [6.899, 10.133, 10.018], [5.918, 7.465, 7.151], [4.088, 4.281, 7.772], [10.306, 6.548, 5.38], [2.712, 1.9, 13.784], [8.363, 1.619, 7.724], [0.286, 5.98, 8.518], [6.068, 6.11, 13.23], [2.669, 10.062, 6.224], [5.536, 5.054, 12.166], [9.507, 0.617, 8.346], [7.537, 9.067, 8.979], [5.611, 6.534, 8.444], [2.092, 7.518, 6.21], [8.942, 9.605, 8.451], [4.738, 3.371, 6.576], [8.272, 1.907, 11.873], [9.797, 1.003, 9.881], [7.131, 2.637, 8.113], [1.788, 3.089, 7.636], [6.744, 6.306, 17.258], [5.706, 2.26, 7.346], [6.842, 6.506, 6.214], [5.462, 5.88, 10.789], [1.923, 8.864, 10.768], [1.29, 2.533, 13.271], [1.749, 8.971, 14.607], [0.684, 10.154, 14.6], [4.01, 4.559, 12.502], [2.349, 0.825, 9.68], [0.392, 1.746, 12.177], [4.352, 9.692, 10.268], [9.73, 2.012, 11.087], [9.14, 4.976, 10.666], [1.808, 2.898, 5.998], [3.081, 8.616, 6.858], [2.285, 0.143, 19.608], [2.361, 9.064, 23.321], [0.698, 3.116, 17.572], [5.861, 9.062, 23.317], [6.797, 9.223, 17.052], [0.72, 6.935, 19.261], [5.117, 0.735, 14.979], [4.112, 2.665, 22.883], [2.526, 2.614, 19.182], [4.192, 1.453, 19.162], [9.437, 0.097, 19.694], [5.537, 2.906, 18.893], [4.114, 4.134, 21.492], [7.613, 4.133, 21.501], [5.842, 4.321, 17.305], [2.37, 6.621, 23.265], [6.135, 8.064, 19.409], [0.611, 4.137, 21.504], [7.611, 2.66, 22.887], [9.496, 2.792, 19.36], [5.935, 0.328, 19.759], [9.361, 6.62, 23.272], [4.411, 7.05, 19.182], [0.582, 1.496, 19.072], [6.601, 2.992, 15.889], [9.057, 1.235, 15.894], [2.052, 5.379, 19.474], [2.365, 3.813, 23.313], [7.615, 1.408, 21.301], [7.576, 9.694, 18.886], [4.12, 6.662, 21.307], [0.604, 1.411, 21.306], [7.631, 4.182, 18.355], [5.864, 5.252, 21.789], [0.609, 9.383, 21.507], [7.614, 6.661, 21.31], [4.087, 5.508, 17.754], [4.11, 9.382, 21.5], [9.359, 3.812, 23.321], [9.624, 4.285, 17.879], [2.448, 4.114, 17.803], [4.113, 7.914, 22.894], [2.408, 9.444, 17.91], [0.611, 7.916, 22.9], [9.361, 5.252, 21.797], [1.026, 0.545, 17.281], [5.862, 1.368, 23.253], [7.611, 7.913, 22.897], [4.11, 1.408, 21.301], [9.052, 4.287, 15.952], [7.613, 9.38, 21.502], [5.863, 6.618, 23.266], [4.993, 9.646, 16.101], [0.61, 2.664, 22.891], [7.658, 1.027, 18.035], [5.862, 10.496, 21.784], [0.613, 6.663, 21.315], [9.359, 9.064, 23.325], [2.36, 10.5, 21.79], [5.859, 3.81, 23.314], [7.545, 6.455, 19.191], [2.272, 4.904, 15.868], [9.452, 5.578, 19.65], [8.738, 7.998, 18.788], [2.36, 1.372, 23.258], [9.36, 10.5, 21.79], [7.486, 2.296, 19.38], [2.364, 5.253, 21.791], [3.956, 2.916, 16.812], [9.357, 1.37, 23.264], [1.532, 4.013, 12.611], [5.759, 5.504, 19.703], [1.038, 7.59, 15.184], [3.652, 6.307, 15.594], [2.534, 7.969, 19.414], [5.919, 8.071, 15.008], [7.19, 7.686, 16.241], [10.754, 5.953, 17.485], [0.186, 7.731, 12.296], [4.137, 0.149, 17.67], [6.412, 7.821, 13.271], [5.101, 4.964, 15.43], [8.858, 7.49, 15.84], [5.802, 9.08, 12.314], [2.32, 6.31, 11.616], [0.674, 8.404, 17.767], [10.425, 7.435, 16.523], [4.078, 8.058, 17.37], [9.573, 6.677, 13.552], [8.399, 2.768, 14.844], [0.395, 2.495, 14.647], [0.295, 0.975, 15.664], [2.504, 8.419, 13.279], [4.43, 2.605, 14.75]]}, "run_times": ["melt and quench of 2 cells with the learned potential PET-MAD, 64 runs (166 atoms): 2,505 to 5,119 s each on 4 vCPUs (AMD EPYC, Intel Xeon).", "r²SCAN relaxation, 127 runs (166 atoms): 404 to 3,787 s each on 16 vCPUs (AMD EPYC, Intel Xeon).", "HSE06 single point, 4 runs (166 atoms): 652 to 1,815 s each on 16 vCPUs (AMD EPYC, Intel Xeon)."]}